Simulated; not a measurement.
{"series": "Ru adatoms on faces of Rh", "what_changes": "the face", "about": "These values are gathered from the members' own records, and the series may have further members that aren't given here. A pair of members is compared in the methods that have both. The methods disagree on it if two put it in opposite orders, each by more than any stated margin, and it's otherwise too close to tell if one is within that margin. Signs are counted likewise. A percentage is null where the mean size is within the margin. Agreement between methods doesn't show that they're right.", "quantities": [{"quantity": "barrier for hopping, in the easiest direction, in eV", "methods_and_checks": ["Plane-wave PAW in the DFT code. Sites and paths were searched on a learned potential that was corrected to each member's first method, and were converged in every semilocal one, while any hybrid's values are single points. A barrier for hopping is the highest saddle on the lowest route that was found from the adatom's lowest site to a copy of it, less that site's energy. On flat faces, mostly of metals, r²SCAN+rVV10's barriers have a median error of 26% against 87 measurements, which misses our mark of 20%."], "members": [{"member": "Rh(100)", "note": "Its own record lists a doubt.", "r²SCAN+rVV10": 1.009, "PBEsol": 1.097, "RPBE": 0.932}, {"member": "Rh(110)", "note": "Its own record lists a doubt.", "PBEsol": 0.539, "r²SCAN+rVV10": 0.642, "RPBE": 0.505}, {"member": "Rh(111)", "note": "Its own record lists a doubt.", "PBEsol": 0.228, "r²SCAN+rVV10": 0.14, "RPBE": 0.179}], "agreement": {"margin": 0.02, "all methods": {"on_each_member's_sign": {"agree": 3, "disagree": 0}, "on_each_pair's_order": {"agree": 3, "disagree": 0}}, "PBEsol against r²SCAN+rVV10": {"on_each_member's_sign": {"agree": 3, "disagree": 0}, "on_each_pair's_order": {"agree": 3, "disagree": 0}, "mean_difference": 0.0243, "mean_absolute_difference_as_percent_of_the_mean_size": 15.6, "mean_absolute_difference_in_changes_between_members_as_percent_of_their_mean_size": 22.0}, "RPBE against r²SCAN+rVV10": {"on_each_member's_sign": {"agree": 3, "disagree": 0}, "on_each_pair's_order": {"agree": 3, "disagree": 0}, "mean_difference": -0.0583, "mean_absolute_difference_as_percent_of_the_mean_size": 14.1, "mean_absolute_difference_in_changes_between_members_as_percent_of_their_mean_size": 20.3}}}, {"quantity": "barrier for exchange with a surface atom, in eV", "methods_and_checks": ["Plane-wave PAW in the DFT code. Sites and paths were searched on a learned potential that was corrected to each member's first method, and were converged in every semilocal one, while any hybrid's values are single points. In an exchange the adatom takes a surface atom's place, and that atom becomes the adatom. On flat faces, mostly of metals, r²SCAN+rVV10's barriers have a median error of 26% against 87 measurements, which misses our mark of 20%."], "members": [{"member": "Rh(100)", "note": "Its own record lists a doubt.", "r²SCAN+rVV10": 1.083, "PBEsol": 1.091, "RPBE": 0.92}, {"member": "Rh(110)", "note": "Its own record lists a doubt.", "PBEsol": 0.709, "r²SCAN+rVV10": 0.763, "RPBE": 0.644}], "agreement": {"margin": 0.02, "all methods": {"on_each_member's_sign": {"agree": 2, "disagree": 0}, "on_each_pair's_order": {"agree": 1, "disagree": 0}}, "PBEsol against r²SCAN+rVV10": {"on_each_member's_sign": {"agree": 2, "disagree": 0}, "on_each_pair's_order": {"agree": 1, "disagree": 0}, "mean_difference": -0.023, "mean_absolute_difference_as_percent_of_the_mean_size": 3.4, "mean_absolute_difference_in_changes_between_members_as_percent_of_their_mean_size": 19.4}, "RPBE against r²SCAN+rVV10": {"on_each_member's_sign": {"agree": 2, "disagree": 0}, "on_each_pair's_order": {"agree": 1, "disagree": 0}, "mean_difference": -0.141, "mean_absolute_difference_as_percent_of_the_mean_size": 15.3, "mean_absolute_difference_in_changes_between_members_as_percent_of_their_mean_size": 13.7}}}, {"quantity": "adsorption energy, in eV", "methods_and_checks": ["Plane-wave PAW in the DFT code. Sites and paths were searched on a learned potential that was corrected to each member's first method, and were converged in every semilocal one, while any hybrid's values are single points. An adsorption energy is from the clean slab and the free atom, and is negative where the atom binds. Against 26 measured adsorption energies of metal atoms, nearly all on metals, r²SCAN+rVV10's median error is 26% (0.53 eV; always guessing the measured median gives 15%), and it binds too strongly in 21. That misses our mark of 10%."], "members": [{"member": "Rh(100)", "note": "Its own record lists a doubt.", "r²SCAN+rVV10": -5.469, "PBEsol": -6.207, "RPBE": -4.716}, {"member": "Rh(110)", "note": "Its own record lists a doubt.", "PBEsol": -6.42, "r²SCAN+rVV10": -5.54, "RPBE": -4.821}, {"member": "Rh(111)", "note": "Its own record lists a doubt.", "PBEsol": -5.356, "r²SCAN+rVV10": -4.591, "RPBE": -3.979}], "agreement": {"margin": 0.02, "all methods": {"on_each_member's_sign": {"agree": 3, "disagree": 0}, "on_each_pair's_order": {"agree": 3, "disagree": 0}}, "PBEsol against r²SCAN+rVV10": {"on_each_member's_sign": {"agree": 3, "disagree": 0}, "on_each_pair's_order": {"agree": 3, "disagree": 0}, "mean_difference": -0.794, "mean_absolute_difference_as_percent_of_the_mean_size": 15.3, "mean_absolute_difference_in_changes_between_members_as_percent_of_their_mean_size": 15.0}, "RPBE against r²SCAN+rVV10": {"on_each_member's_sign": {"agree": 3, "disagree": 0}, "on_each_pair's_order": {"agree": 3, "disagree": 0}, "mean_difference": 0.695, "mean_absolute_difference_as_percent_of_the_mean_size": 13.4, "mean_absolute_difference_in_changes_between_members_as_percent_of_their_mean_size": 14.9}}}]}